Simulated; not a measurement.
{"formula": "Ba2MnF6", "space_group": "P-3m1", "property": "magnetic ordering temperature, exchange couplings and magnons", "method": {"name": "r²SCAN+U (U = 1.7 eV on Mn) fit to collinear orders' energies, with a classical Monte Carlo", "program": "The DFT code and UppASD 6.0.2", "known_error": "On oxides and fluorides with a U it was mostly too low, and came within a quarter of the measured ordering temperature for 7 of 9 in our first test but only 1 of 11 in a second, where it gave 0.1 to 2 times the measured one, and it was far too high for a ferromagnetic iodide."}, "notes": ["These values belong to the calculated collinear order, which may well not be the real one, and another order would have others.", "The couplings are from the energies of collinear orders, with the relaxed crystal held. 14 runs were made, in cells of up to 36 atoms. The k-meshes have 18 to 36 points.", "The model leaves out anisotropy, which can hold a collinear order against a small gain.", "The Curie–Weiss temperature is much rougher than an ordering temperature, and can have the wrong sign where couplings compete.", "A coupling's neighbours are the number of such pairs that an atom of its first site has, on average.", "With the same couplings, quantum spins S would have mean-field and Curie–Weiss temperatures (S + 1)/S times as large as these classical ones.", "With a U the couplings and magnons may still be too strong. Classical spins order too low, which can hide that in the temperature.", "The remaining notes are on the crystal's structure and ground state.", "In our tests on five chlorides and bromides, the gap in r²SCAN with a U was up to 1.5 eV too narrow. We have tested no fluoride, whose gap may be several eV too narrow.", "r²SCAN+U can choose the wrong magnetic order, or give one to a crystal that really has none."], "caution": "Some of these results are doubtful; see the notes after them.", "structure": {"cell": {"a": 5.949, "c": 4.426}, "sites": [["Ba", "2d", "1/3", "2/3", 0.2677], ["Mn", "1a", 0, 0, 0], ["F", "6i", 0.1768, 0.8232, 0.7619]], "relaxed_in": "r²SCAN+U (U = 1.7 eV on Mn)", "starting_structure": "a calculated one from the Alexandria database"}, "values": {"neel_temperature_K": null, "mean_field_temperature_K": null, "curie_weiss_temperature_K": -2.5, "model_keeps_the_order": false, "magnon_bandwidth_meV": null, "mean_spins_with_what_they_induce_μB": {"Mn": 5.0}, "chief_couplings": [{"pair": "Mn–Mn", "distance_Å": 4.43, "neighbours": 2, "spins": "opposed", "J_meV": -0.08}, {"pair": "Mn–Mn", "distance_Å": 5.95, "neighbours": 6, "spins": "67% opposed", "J_meV": -0.08}, {"pair": "Mn–Mn", "distance_Å": 7.41, "neighbours": 12, "spins": "33% opposed", "J_meV": 0.0}, {"pair": "Mn–Mn", "distance_Å": 8.85, "neighbours": 2, "spins": "parallel", "J_meV": 0.0}]}, "ground_state": {"method": "r²SCAN+U", "program": "dft", "energy_above_hull_meV_per_atom": 12, "magnetic_order": "antiferromagnetic", "kind_of_order_is_decided_in_this_method": false}, "notes_on_the_results": {"notes": ["They are fitted to E = −Σ J e·e over pairs of unit vectors, so a positive J favours parallel spins. There are 4 couplings, out to 8.9 Å, which take in those of longer bonds. The fit misses the energies by 0.00 meV per spin, where those energies span 0.48 meV per spin.", "All of one atom's couplings add up to: Mn +0.30 meV. In such a sum each counts as positive where it favours this order. In the model, parallel spins lie 0.48 meV per spin above this order, with the structure held.", "Cooled in UppASD, the model ends in a spiral or canted state, 0.04 meV per spin below this order. That gain is 18.9% of the cooled state's energy. In that state the Mn–Mn pairs at 5.95 Å that are parallel in this order have a mean cosine of −0.50, and the Mn–Mn pairs at 5.95 Å that are opposed in this order have a mean cosine of −0.50.", "In a classical Monte Carlo (UppASD) the cooled state orders at 0.82 K, against 1.5 K in mean field. Since that state isn't the collinear order that was calculated, neither of its temperatures is given as a value.", "The remaining notes are on the crystal's structure and ground state.", "The magnetic order is undecided, since the lowest states are too close to rank with confidence.", "The gap depends on the order: in r²SCAN+U and on the same k-points, another state, with a net moment of 5.0 μB per formula unit, has a gap that is 0.17 eV narrower."]}, "run_times": {"this_property": ["r²SCAN+U single point, 6 runs (18 atoms, 36 k-points, spin-polarised): 10 to 16 s each on 4 vCPUs (AMD EPYC), summing to 73 s.", "r²SCAN+U single point, 8 runs (36 atoms, spin-polarised): from 10 s to 15 s (both of those: 24 k-points) on 16 vCPUs (AMD EPYC), summing to 1.7 min.", "UppASD, classical Heisenberg Monte Carlo temperature scan with the model's ground state (2 spins and 22 couplings per cell, supercells of some thousands of spins): 35 s on 16 vCPUs (AMD EPYC).", "Together these used 41 vCPU-minutes."]}}